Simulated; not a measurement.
{"formula": "Cs3Np3ZrS8", "space_group": "R-3m", "property": "Mössbauer parameters", "of": {"nucleus": "237Np"}, "method": {"name": "r²SCAN+rVV10", "program": "dft", "known_error": "In our tests its isomer shifts missed 6 measured ones by 6 mm/s on average, of a range of 92."}, "notes": ["The parameters are for atoms at rest. They are calculated with harder PAW data than usual. Velocities are for the γ ray of 59.54 keV. The coupling is eQVzz, for the ground level's tabulated quadrupole moment Q of +3886 mb (Stone, IAEA, INDC(NDS)-0833, 2021).", "The isomer shift is against NpAl₂, from the density at the nucleus by a straight line that is fitted to the measured shifts of 6 sites. So few sites, of which only one is in a metal, make the known error itself unsure. The one of Np(VI) was missed by 16 mm/s when it was left out of the fit. We haven't compared this nucleus's calculated couplings with measured ones.", "Spin–orbit coupling is left out, which can move the gradients at and beside Np. In our tests it moved some heavy elements' by next to nothing, and Bi's in Bi₂Se₃ by over half.", "The gradients are those of the magnetic state, whose order, uneven filling of the orbitals or slight distortion can give a site a gradient or an asymmetry that the structure's symmetry forbids.", "The remaining notes are on the crystal's structure and ground state.", "A partly filled 5f shell has several states in r²SCAN, and a calculation can end in one that is up to 0.1 eV per atom above the lowest, with another gap and another ranking of the magnetic orders.", "The ground state's moments on neptunium are the spins alone, without the orbital moments that spin–orbit coupling brings. The real moments on neptunium, and their order, may be quite different, or they may vanish.", "r²SCAN puts the filled 5f levels of neptunium too high and the empty ones too low, so the real gap may be much wider than r²SCAN's.", "With spin–orbit coupling a gap in r²SCAN+rVV10 is usually too narrow, so it needn't be nearer the real one than the gap without.", "r²SCAN+rVV10 can choose the wrong magnetic order, or give one to a crystal that really has none."], "caution": "The crystal's structure or ground state is in some doubt; see the notes after the results.", "values": {"sites": {"Np": {"isomer_shift_mm_per_s": 20, "quadrupole_coupling_mm_per_s": null}}}, "structure": {"cell": {"a": 8.112, "c": 24.395}, "sites": [["Cs", "9d", 0.5, 0, 0.5], ["Np", "9e", 0.5, 0, 0], ["Zr", "3a", 0, 0, 0], ["S", "6c", 0, 0, 0.2716], ["S", "18h", 0.1556, 0.8444, 0.0588]], "relaxed_in": "r²SCAN+rVV10", "starting_structure": "a calculated one from the Alexandria database"}, "ground_state": {"method": "r²SCAN+rVV10", "program": "dft", "energy_above_hull_meV_per_atom": 21, "magnetic_order": "ferromagnetic", "kind_of_order_is_decided_in_this_method": false}, "notes_on_the_results": {"notes": ["At Np the calculation gives a quadrupole coupling eQVzz of +42.32 mm/s, from Vzz = +21.6 at 75° to its shortest bond (to S) and η = 0.06, with Vzz in 10²¹ V/m².", "No quadrupole coupling is given as a value, since the f shell may be partly filled, and this calculation can't be relied on for which of its orbitals are filled.", "No hyperfine field is given, since at Np it usually comes mostly from the 5f electrons' orbital moment, which needs spin–orbit coupling.", "The remaining notes are on the crystal's structure and ground state.", "The magnetic order is undecided, since the lowest states are too close to rank with confidence.", "The gap depends on the order: in r²SCAN+rVV10 and on the same k-points, another state, with opposed spins and no net moment, has a gap that is 0.10 eV wider."]}, "run_times": {"this_property": ["r²SCAN+rVV10 single point with electric field gradients (15 atoms, 98 k-points, spin-polarised, 800 eV cutoff): 3.2 min on 16 vCPUs (AMD EPYC)."]}}